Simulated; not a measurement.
{"formula": "AgCuF3", "space_group": "P-1", "property": "vacancy", "of": {"defect": "Ag vacancy", "site": ["Ag", "2i", 0.4649, 0.0121, 0.7503], "charge": 0}, "method": {"name": "r²SCAN supercell, relaxed in a fixed cell", "program": "dft", "known_error": "In 25 pure metals the vacancy's energy was 0.3 eV from the measured one on average and up to 1.1 eV off, and five vacancies other than O's in compounds with a gap were 0.2 to 1.1 eV too low; no alloy or metallic compound was checked, and of magnetic compounds only two oxides, whose O vacancies were 0.3 and 0.9 eV too high."}, "notes": ["It is in an antiferromagnetic supercell of 80 atoms that repeats every 11.0 Å.", "In the compound the chemical potential of Ag is at most its element's, and wherever it is lower, the vacancy costs less by as much.", "Only the neutral defect was calculated, though in a crystal with a gap a charged one may cost less.", "An element's sites are numbered in the order in which the structure lists them.", "The remaining notes are on the crystal's structure and ground state.", "r²SCAN can choose the wrong magnetic order, or give one to a crystal that really has none."], "caution": "Some of these results are doubtful; see the notes after them.", "structure": {"cell": {"a": 5.555, "b": 5.553, "c": 8.08, "alpha": 89.14, "beta": 89.39, "gamma": 85.64}, "sites": [["Ag", "2i", 0.0338, 0.503, 0.2502], ["Ag", "2i", 0.4649, 0.0121, 0.7503], ["Cu", "1a", 0, 0, 0], ["Cu", "1b", 0, 0, 0.5], ["Cu", "1e", 0.5, 0.5, 0], ["Cu", "1h", 0.5, 0.5, 0.5], ["F", "2i", 0.0268, 0.9228, 0.7276], ["F", "2i", 0.1866, 0.2673, 0.9648], ["F", "2i", 0.2336, 0.3127, 0.5354], ["F", "2i", 0.2858, 0.7868, 0.4514], ["F", "2i", 0.2922, 0.7917, 0.0443], ["F", "2i", 0.4946, 0.4202, 0.2278]], "relaxed_in": "r²SCAN", "starting_structure": "a calculated one from the Materials Project"}, "values": {"formation_energy_with_its_atom_put_in_its_element_eV": 1.04, "the_same_with_no_atom_moved_eV": 1.34, "element_as": "fcc Ag (space group Fm-3m)", "change_of_net_moment_muB": null}, "ground_state": {"method": "r²SCAN", "program": "dft", "energy_above_hull_meV_per_atom": 0, "magnetic_order": "antiferromagnetic"}, "notes_on_the_results": {"notes": ["Of the sites that DFT relaxed, the cheapest is Ag2.", "Relaxing moves the nearest atoms: 7 F by up to 0.14 Å outwards.", "It has a net moment of 0.06 μB. This cell's electrons don't divide between the spins in whole numbers, as a lone defect's would, so its moment is unsure. The crystal's gap in r²SCAN is 1.34 eV, and the vacancy leaves 1.0 holes in the valence band or near it. Further empty levels lie down to about 0.1 eV under the conduction band. Electrons or holes crowd the band of so small a cell, and an estimate of that, 0.07 eV, has been taken off the energy.", "Many real oxides, nitrides and halides trap a hole on one or two anions beside a cation's vacancy, and a functional without exact exchange tends to spread it. So such a vacancy's empty levels may lie much deeper in the gap, and nothing here shows that it is a shallow acceptor.", "A learned potential (PET-OMat) gave DFT its first guesses, and found no other low minimum by pushing the atoms around this vacancy. Also relaxed: Ag1, 0.05 eV higher (its largest move is F's 0.19 Å).", "The remaining notes are on the crystal's structure and ground state.", "Without a U, the gap in r²SCAN of a compound with moments on an open d shell can be several times too narrow."]}, "run_times": {"this_property": ["The learned potential PET-OMat, relaxations of a supercell with a vacancy (79 atoms, 2 defect positions): 83 s on 16 vCPUs (AMD EPYC).", "r²SCAN relaxation in a fixed cell, 3 runs (8 k-points, spin-polarised): from 65 s (80 atoms, 4 steps) to 76 s (79 atoms, 5 steps) on 16 vCPUs (AMD EPYC), summing to 3.5 min.", "r²SCAN single point, 8 runs (spin-polarised): from 17 s (40 atoms, 16 k-points) to 2.6 min (79 atoms, 3×3×3 k-mesh) on 16 vCPUs (AMD EPYC), summing to 9.9 min.", "Together these used 3.9 vCPU-hours.", "Its runs, timed or not, include those on the perfect crystal, but not any shared ones behind its element's energy."]}}